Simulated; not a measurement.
{"formula": "Ga3Al2P3S3", "space_group": "Pmm2", "property": "elastic stiffness", "method": {"name": "r²SCAN, from the stresses under strains of about 1% with the atoms relaxed, at 0 K", "program": "dft", "known_error": "In our tests of r²SCAN on semiconductors and insulators without moments, the bulk modulus was typically 6% from the measured one (167 crystals), and the shear modulus 4%, mostly too high (57)."}, "notes": ["The constants are the independent ones, in Voigt's notation, with x along a and y in the plane of a and b.", "The first three moduli are a polycrystal's, as Hill's means of Reuss's and Voigt's bounds, and they give the sound speeds and the Debye temperature. The hydrostatic bulk modulus is a single crystal's, in the limit of zero pressure. The minimum conductivity is Cahill's estimate of what vibrations alone would carry in the same solid fully disordered, at high temperature, and isn't the crystal's.", "An elastically stable crystal can still have unstable vibrations.", "The remaining notes are on the crystal's structure and ground state.", "The gap in r²SCAN is typically 20 to 30% too narrow, by our tests."], "structure": {"cell": {"a": 3.784, "b": 11.364, "c": 5.423}, "sites": [["Ga", "1a", 0, 0, 0], ["Ga", "2h", 0.5, 0.1678, 0.492], ["Al", "2g", 0, 0.344, 0.9824], ["P", "1c", 0.5, 0, 0.7445], ["P", "2g", 0, 0.1737, 0.2393], ["S", "1b", 0, 0.5, 0.2175], ["S", "2h", 0.5, 0.3362, 0.7348]], "relaxed_in": "r²SCAN", "starting_structure": "a calculated one, made by putting other elements into a structure from the Materials Project or the Crystallography Open Database and relaxing it with the learned potential PET-OMat"}, "values": {"bulk_modulus_GPa": 59.4, "shear_modulus_GPa": 35.4, "young_modulus_GPa": 88.7, "poisson_ratio": 0.25, "elastically_stable": true, "elastic_constants_GPa": {"C11": 145, "C12": 13.3, "C13": 39.8, "C22": 123, "C23": 36.1, "C33": 91.5, "C44": 35.9, "C55": 51.4, "C66": 17.1}, "density_g_per_cm3": 3.22, "hydrostatic_bulk_modulus_GPa": 59.1, "bulk_modulus_bounds_GPa": [59.1, 59.8], "shear_modulus_bounds_GPa": [32.0, 38.9], "universal_anisotropy_index": 1.1, "bulk_over_shear_modulus": 1.68, "young_moduli_along_x_y_z_GPa": [128, 109, 71.9], "linear_compressibilities_along_x_y_z_per_TPa": [4.52, 5.68, 6.72], "longitudinal_sound_speed_km_per_s": 5.76, "transverse_sound_speed_km_per_s": 3.32, "mean_sound_speed_km_per_s": 3.68, "debye_temperature_K": 396, "minimum_lattice_thermal_conductivity_W_per_m_K": 0.9}, "ground_state": {"method": "r²SCAN", "program": "dft", "energy_above_hull_meV_per_atom": 37, "magnetic_order": "none"}, "run_times": {"this_property": ["r²SCAN relaxation in a fixed cell for the elastic constants, 6 runs (11 atoms, 80 k-points): from 12 s (5 steps) to 22 s (6 steps) on 16 vCPUs (AMD EPYC), summing to 1.7 min.", "r²SCAN relaxation in a fixed cell for the elastic constants (11 atoms, 80 k-points, 4 steps): 23 s on 4 vCPUs (AMD EPYC).", "Together these used 28 vCPU-minutes."]}}